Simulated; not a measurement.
{"formula": "CsGaHP3O10", "space_group": "P2/c", "property": "relaxed structure and formation energy", "method": {"name": "r²SCAN", "program": "dft", "known_error": "On oxides and halides in our tests, it missed measured formation enthalpies by 0.07 eV per atom and volumes by 1% on average. Its competing phases and elements may have used one too. Put on one zero, their energies agreed within 0.13 meV per atom in nine of ten, but about one magnetic run in fifty ended in another state."}, "notes": ["A learned potential took the relaxation's first steps, and DFT finished it. No distortion of lower symmetry was looked for, except any that an order of spins or orbitals brings, so the crystal may be unstable against one.", "The hull is built from a list of measured and predicted phases of these elements, in the same method. Most of those were relaxed by a learned potential and then loosely by DFT, which in a few left the potential's cell as it was.", "A label such as P1 counts that element's sites, in the structure's order.", "The gap in r²SCAN is typically 20 to 30% too narrow, by our tests."], "values": {"formation_energy_eV_per_atom": -2.271, "energy_above_hull_meV_per_atom": 0, "cohesive_energy_eV_per_atom": 5.05, "band_gap_eV": 5.86, "gap_is_direct": true, "least_direct_gap_eV": 5.86, "density_g_per_cm3": 3.27, "volume_Å3_per_atom": 14.5, "magnetic_order": "none", "dimensions_of_bonding": 3, "is_polar": false, "nearest_neighbours_Å": {"H–O": 1.19, "P–O": 1.5, "Ga–O": 1.94, "Cs–O": 3.1}, "neighbours": {"Cs": "10 O at 3.10 to 3.46 Å", "Ga": "6 O (2 at 1.94, 2 at 1.96 and 2 at 1.97 Å) [GaO₆ octahedron]", "H": "2 O at 1.19 Å (180° apart)", "P1 and P2": "4 O at 1.50 to 1.62 Å", "O1": "1 H at 1.19 Å, 1 P at 1.53 Å and 2 Cs at 3.11 and 3.46 Å", "O2, O3 and O5": "1 P at 1.50 to 1.51 Å, 1 Ga at 1.94 to 1.97 Å (P–O–Ga 133 to 135°) and 1 Cs at 3.10 to 3.45 Å", "O4": "2 P at 1.58 and 1.62 Å (135° apart)"}, "shortest_distances_of_other_pairs_Å": {"Cs–P": 3.79}, "lowest_mixture_of_other_formulas": [{"formula": "CsGa2P5O16", "space_group": "Pc", "share_of_atoms": 0.5, "formation_energy_eV_per_atom": -2.355, "structure_is_from": "the Materials Project"}, {"formula": "Cs2GaH3P4O14", "space_group": "P2_1/c", "share_of_atoms": 0.5, "formation_energy_eV_per_atom": -2.172, "structure_is_from": "the Materials Project"}], "energy_above_that_mixture_meV_per_atom": -7}, "measured": ["Measured at 295 K: a = 8.843 Å, b = 4.952 Å, c = 11.743 Å and β = 116.68° (Mi et al., Zeitschrift für Kristallographie - New Crystal Structures, 2003; COD 8100362). The relaxed volume is 1.0% larger. In the measured cell, the relaxed fractional coordinates put every atom within 0.03 Å of its measured place.", "Measured on CsGaHP3O10 (orthorhombic): density 3.302 g/cm³ (calculated from X-ray cell).", "Measured: volume 14.36 Å³/atom (295 K, diffraction)."], "structure": {"cell": {"a": 8.82, "b": 4.989, "c": 11.838, "beta": 117.06}, "sites": [["Cs", "2e", 0, 0.4893, 0.25], ["Ga", "2b", 0.5, 0.5, 0], ["H", "2a", 0, 0, 0], ["P", "2f", 0.5, 0.2609, 0.25], ["P", "4g", 0.2771, 0.0003, 0.0058], ["O", "4g", 0.0868, 0.0569, 0.9506], ["O", "4g", 0.3081, 0.2948, 0.496], ["O", "4g", 0.3552, 0.185, 0.9455], ["O", "4g", 0.3563, 0.0659, 0.1559], ["O", "4g", 0.4226, 0.4146, 0.3195]], "relaxed_in": "r²SCAN", "before_relaxation": {"source": "a measured one from the Crystallography Open Database", "space_group": "P2/c", "cell": {"a": 8.843, "b": 4.952, "c": 11.743, "beta": 116.68}, "sites": [["Cs", "2e", 0, 0.4905, 0.25], ["Ga", "2b", 0.5, 0.5, 0], ["H", "2a", 0, 0, 0], ["P", "2f", 0.5, 0.2589, 0.25], ["P", "4g", 0.2788, 0.001, 0.0065], ["O", "4g", 0.0899, 0.055, 0.9513], ["O", "4g", 0.3103, 0.2926, 0.4961], ["O", "4g", 0.3563, 0.1877, 0.9461], ["O", "4g", 0.3575, 0.0659, 0.1562], ["O", "4g", 0.4256, 0.4139, 0.3213]]}}, "notes_on_the_results": {"notes": ["Through its 6 O, Ga shares corners with 6 P. Through its 4 O, P1 shares corners with 2 Ga and 2 P (P–O–P 135°). Through its 4 O, P2 shares corners with 2 Ga and 1 P (P–O–P 135°). That count leaves out Cs.", "The formation energy is relative to bcc Cs, α-Ga, H₂ molecules, black P (measured enthalpies usually start from red P or else from white P, which lies higher) and O₂ molecules.", "Another structure of this formula, one from the Materials Project in space group Pca2_1, lies 1 meV per atom below the crystal, which counts as a tie, and has nearly the same volume.", "The relaxed crystal is itself among the listed phases, one from the Materials Project, and the Materials Project or the COD lists a sample in its space group.", "No moments survive from a start with parallel spins.", "The band gap is direct, at Γ."]}, "run_times": {"relaxation_and_ground_state": ["The learned potential PET-MAD, first guess at the structure, which DFT may not use (32 atoms): 14 s on 4 vCPUs (AMD EPYC).", "r²SCAN single point, 2 runs (32 atoms): 9 s (24 k-points, spin-polarised) and 15 s (96 k-points) on 16 vCPUs (AMD EPYC).", "r²SCAN relaxation (32 atoms, 24 k-points, 6 steps): 12 s on 16 vCPUs (AMD EPYC).", "r²SCAN single point with band energies, 2 runs (32 atoms, 24 k-points): 8 s (bands at 5 k-points) and 18 s (bands at 72 k-points) on 16 vCPUs (AMD EPYC).", "Together these used 17 vCPU-minutes."]}}